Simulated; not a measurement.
{"material": "amorphous SiO₂/largely crystalline HfO₂ with an oxide layer of 75% B and 25% P", "family": "dipole layers between amorphous silica and largely crystalline hafnia", "design": {"dopant": "P", "codopant": "B", "share": 75}, "added_cations_1e14_per_cm2": {"B": 5.44, "P": 1.81}, "method": "Learned potentials made this structure. NEP89 quenched the two films, and PET-MAD relaxed them, and then, with every mass set to 25 u, melted the middle of the stack at 5000 K, held it at 3200 K for 4.5 ps, cooled it to 1400 K in 9 ps and then to 100 K, and relaxed it. r²SCAN at 500 eV (PAW, Γ point, dipole correction) then relaxed it for up to 12 steps, towards 0.12 eV/Å. Atoms tagged 0 stayed where the potentials put them, and those tagged 2 moved as one body. The undoped stacks' and crystalline oxides' values were calculated beforehand in the DFT code, with the same PAW files. A threshold shift is the vacuum step of a blank, which is the same stack with a layer of HfO₂, less this stack's. In trials with P alone, no chain of bonds joined the silica to the hafnia in 3 of 16 cells. The shift of such a cell is that of two separate faces with the oxide between them, and not of a bonded gate stack.", "check_against_measurements": "This method missed its check: for six elements, differences between mean shifts were 0.32 V off, where 0.25 was allowed and predicting no change gives 0.44. That supports a large change's direction, and not its size. The other quantities are unchecked. No measured shift was compared for B. No measured shift was compared for P.", "limits": "There is no silicon channel, gate metal or fixed charge, and the layer was put at the interface by hand. The potentials have no explicit long-range electrostatics. PET-MAD's energies favour large dipoles more than r²SCAN's do, so it probably exaggerates differences between layers. The slab's free faces can set its gap. The melt's height is fixed by an assumed volume for each oxide, which the added thickness mostly repeats.", "note": "This is one small glass. Its step scatters from glass to glass by 0.6 to 1.2 V, depending on the layer, so only the mean of many is a prediction. A state's shares are as the DFT code divides it among the atoms, and another division would give other shares.", "zero_of_the_shifts": "The blank only adds HfO₂ to HfO₂, which should shift nothing, yet its vacuum step lies 0.26 ± 0.05 V from that of the stack with no layer, for an unknown cause. So the zero of these shifts is unsure by about that much, and those from the blank were mostly more negative than the measured ones.", "threshold_shift_of_all_cells_V": {"mean": -0.31, "standard_error": 0.099, "cells": 124, "mean_from_the_stack_with_no_layer": -0.061}, "r2SCAN": {"vacuum_step_hafnia_less_silica_eV": 0.017, "slab_gap_eV": 3.932, "highest_filled_state_shares": {"O": 0.96, "Si": 0.0, "Hf": 0.04, "B": 0.0, "P": 0.0}, "lowest_empty_state_shares": {"O": 0.49, "Si": 0.03, "Hf": 0.45, "B": 0.02, "P": 0.01}, "threshold_shift_V": -1.383, "largest_force_left_eV_per_angstrom": 0.082, "dopants": {"B": {"effective_coordination_number": 2.98, "oxygen_bond_angstrom": 1.37, "share_of_its_oxygens_on_Si": 0.38, "share_of_its_oxygens_on_Hf": 0.44}, "P": {"effective_coordination_number": 3.94, "oxygen_bond_angstrom": 1.536, "share_of_its_oxygens_on_Si": 0.12, "share_of_its_oxygens_on_Hf": 0.75}}, "Si_O_Si_bridges": 44, "oxygens_on_one_Si": 8, "O_O_bonds": 0}, "structure_from_the_learned_potentials": {"cell_angstrom": [10.5, 10.5, 29.0], "elements": "O O O O O Si Si O Si Si Si Si O O O O O O Si O O O Si O Si Si O Si Si O O O O O O Si O O O O Si O O O O Si Si Si O O O Si Si Si O O O O O O O Si O O O Si O O Si Si O O Hf O O O Hf Hf O O O O Hf O O Hf O O Hf O Hf O O O Hf O O O O O Hf Hf O O O O O O O Hf O O O O O O O Hf Hf Hf Hf O O O O O Hf O O Hf Hf O O Hf Hf O O Hf Hf O Hf Hf O O O B B O B O O O P O B O O P O O O B O B O O", "tags": "0001110111010010110000111011001110100011000101001010110000100111100011111221121121211121112222111222211222222112111211222111222222121121121112211111111111111111111111", "positions_angstrom": [[0.65, 7.372, 8.534], [7.923, 1.244, 8.763], [8.606, 9.774, 5.75], [1.896, 3.984, 12.585], [1.105, 1.483, 11.239], [7.545, 7.109, 9.889], [7.054, 9.508, 6.192], [6.14, 7.673, 10.521], [7.781, 2.859, 9.068], [5.193, 7.339, 11.828], [3.577, 5.791, 7.125], [2.27, 1.101, 10.139], [9.646, 9.429, 8.057], [1.666, 3.479, 5.198], [8.827, 8.07, 10.074], [0.365, 2.667, 7.296], [7.421, 4.095, 12.419], [0.99, 8.724, 10.524], [6.63, 6.561, 6.928], [2.725, 1.775, 6.819], [2.504, 6.864, 6.526], [7.392, 6.573, 8.372], [8.223, 0.432, 13.79], [9.143, 1.258, 12.698], [5.774, 4.221, 12.468], [6.426, 0.661, 8.5], [5.576, 0.783, 9.889], [8.565, 4.5, 11.355], [10.016, 9.482, 6.489], [9.395, 3.806, 5.425], [8.761, 3.305, 10.274], [7.946, 5.791, 10.683], [0.334, 3.932, 14.419], [0.58, 0.2, 6.306], [5.073, 2.973, 11.69], [1.262, 1.297, 7.309], [8.175, 3.65, 7.738], [7.003, 2.709, 5.499], [6.203, 3.217, 9.463], [3.042, 7.835, 9.391], [0.353, 3.848, 6.149], [1.536, 0.612, 8.738], [5.041, 6.431, 7.216], [3.414, 2.241, 9.887], [3.737, 4.37, 6.379], [2.661, 8.751, 10.68], [5.783, 1.675, 5.808], [3.136, 2.977, 5.814], [9.987, 4.875, 12.015], [4.432, 2.27, 5.081], [2.685, 4.657, 14.85], [7.929, 3.869, 6.152], [2.002, 6.594, 9.335], [10.367, 0.565, 11.822], [6.676, 9.743, 7.765], [6.801, 7.912, 6.023], [5.627, 1.62, 7.442], [6.175, 0.134, 5.366], [3.658, 7.983, 11.765], [0.434, 5.36, 6.766], [0.163, 8.031, 6.073], [10.021, 9.086, 9.657], [9.67, 10.425, 10.521], [5.204, 5.699, 11.989], [3.064, 10.301, 10.708], [0.928, 6.899, 6.979], [2.892, 5.455, 8.556], [7.207, 5.324, 6.041], [5.033, 2.311, 10.218], [1.019, 5.334, 12.099], [1.517, 5.847, 10.666], [0.258, 8.127, 14.376], [10.117, 2.663, 18.557], [1.519, 0.161, 21.906], [10.263, 8.266, 23.916], [5.778, 9.376, 15.089], [2.098, 8.649, 17.061], [3.266, 1.578, 22.39], [6.614, 7.747, 17.537], [10.282, 1.442, 20.161], [6.768, 0.208, 23.861], [8.819, 3.39, 15.483], [10.264, 6.826, 22.393], [4.511, 5.262, 18.316], [8.262, 3.58, 19.202], [8.672, 5.551, 19.73], [5.015, 7.941, 22.103], [7.727, 6.464, 15.786], [1.415, 0.265, 19.835], [6.693, 1.47, 20.247], [5.016, 9.414, 23.491], [8.526, 5.412, 21.907], [3.265, 0.208, 23.862], [8.512, 7.938, 22.105], [2.088, 1.282, 16.392], [5.977, 0.564, 17.877], [6.949, 10.152, 13.164], [6.762, 8.267, 23.919], [5.015, 2.692, 22.099], [6.767, 5.457, 23.862], [5.016, 4.164, 23.49], [1.539, 5.842, 19.68], [3.204, 3.606, 17.183], [10.268, 5.457, 23.866], [3.266, 5.459, 23.864], [3.266, 8.268, 23.917], [8.527, 0.161, 21.907], [1.518, 5.411, 21.907], [10.268, 0.206, 23.864], [3.288, 5.771, 16.44], [0.098, 4.447, 19.137], [8.516, 2.69, 22.104], [3.296, 6.834, 20.232], [1.402, 1.524, 18.249], [5.038, 5.993, 15.727], [1.515, 7.939, 22.106], [8.51, 6.398, 17.992], [5.085, 7.062, 19.312], [3.264, 6.829, 22.392], [6.763, 6.828, 22.393], [1.516, 9.414, 23.492], [0.394, 2.832, 16.504], [5.092, 9.057, 19.316], [4.839, 2.813, 18.99], [5.02, 0.165, 21.906], [10.268, 3.017, 23.914], [8.516, 9.412, 23.492], [6.764, 3.018, 23.915], [1.518, 2.689, 22.102], [1.518, 4.163, 23.491], [5.058, 0.45, 19.81], [3.268, 3.017, 23.916], [8.554, 1.797, 17.268], [6.839, 2.403, 18.378], [6.765, 1.58, 22.391], [10.286, 6.693, 20.275], [3.469, 10.33, 16.978], [8.519, 4.163, 23.491], [5.38, 9.313, 16.998], [6.802, 6.498, 20.173], [6.556, 4.876, 15.44], [10.267, 1.576, 22.39], [5.017, 5.414, 21.905], [3.21, 1.033, 20.234], [0.508, 9.987, 12.892], [1.312, 7.282, 14.276], [10.196, 3.416, 15.513], [5.847, 8.031, 13.137], [7.646, 6.908, 17.069], [5.535, 3.985, 14.013], [1.37, 6.439, 13.202], [2.201, 2.215, 14.471], [3.81, 3.867, 18.586], [7.729, 1.355, 15.039], [10.35, 9.328, 13.909], [2.742, 4.071, 19.638], [9.181, 9.794, 14.43], [1.868, 3.651, 14.106], [6.457, 3.584, 16.866], [1.812, 6.488, 17.79], [1.389, 9.103, 18.831], [6.178, 9.181, 13.804], [3.962, 7.792, 17.353], [8.322, 2.152, 15.956], [1.128, 10.176, 16.052], [2.211, 7.29, 15.315]]}, "structure_after_r2SCAN": {"cell_angstrom": [10.5, 10.5, 29.0], "elements": "O O O O O Si Si O Si Si Si Si O O O O O O Si O O O Si O Si Si O Si Si O O O O O O Si O O O O Si O O O O Si Si Si O O O Si Si Si O O O O O O O Si O O O Si O O Si Si O O Hf O O O Hf Hf O O O O Hf O O Hf O O Hf O Hf O O O Hf O O O O O Hf Hf O O O O O O O Hf O O O O O O O Hf Hf Hf Hf O O O O O Hf O O Hf Hf O O Hf Hf O O Hf Hf O Hf Hf O O O B B O B O O O P O B O O P O O O B O B O O", "tags": "0001110111010010110000111011001110100011000101001010110000100111100011111221121121211121112222111222211222222112111211222111222222121121121112211111111111111111111111", "positions_angstrom": [[0.65, 7.372, 8.534], [7.923, 1.244, 8.763], [8.606, 9.774, 5.75], [1.897, 4.049, 12.634], [1.08, 1.53, 11.218], [7.539, 7.124, 9.892], [7.054, 9.508, 6.192], [6.14, 7.688, 10.531], [7.78, 2.862, 9.072], [5.186, 7.386, 11.846], [3.577, 5.791, 7.125], [2.256, 1.121, 10.144], [9.646, 9.429, 8.057], [1.666, 3.479, 5.198], [8.805, 8.103, 10.071], [0.365, 2.667, 7.296], [7.42, 4.127, 12.418], [0.967, 8.744, 10.522], [6.63, 6.561, 6.928], [2.725, 1.775, 6.819], [2.504, 6.864, 6.526], [7.392, 6.573, 8.372], [8.169, 0.534, 13.788], [9.089, 1.329, 12.665], [5.775, 4.261, 12.489], [6.426, 0.661, 8.5], [5.579, 0.795, 9.892], [8.568, 4.517, 11.357], [10.016, 9.482, 6.489], [9.395, 3.806, 5.425], [8.759, 3.32, 10.273], [7.967, 5.81, 10.673], [0.318, 4.023, 14.457], [0.58, 0.2, 6.306], [5.078, 3.019, 11.688], [1.262, 1.297, 7.309], [8.175, 3.65, 7.738], [7.003, 2.709, 5.499], [6.202, 3.217, 9.454], [3.022, 7.858, 9.383], [0.353, 3.848, 6.149], [1.536, 0.612, 8.738], [5.041, 6.431, 7.216], [3.416, 2.247, 9.891], [3.737, 4.37, 6.379], [2.638, 8.767, 10.68], [5.783, 1.675, 5.808], [3.136, 2.977, 5.814], [9.992, 4.888, 12.008], [4.432, 2.27, 5.081], [2.667, 4.758, 14.884], [7.929, 3.869, 6.152], [2.001, 6.6, 9.339], [10.328, 0.635, 11.816], [6.676, 9.743, 7.765], [6.801, 7.912, 6.023], [5.627, 1.62, 7.442], [6.175, 0.134, 5.366], [3.641, 8.0, 11.753], [0.434, 5.36, 6.766], [0.163, 8.031, 6.073], [10.004, 9.114, 9.669], [9.655, 10.462, 10.515], [5.218, 5.748, 12.021], [3.037, 10.318, 10.718], [0.928, 6.899, 6.979], [2.892, 5.455, 8.556], [7.207, 5.324, 6.041], [5.036, 2.325, 10.231], [1.013, 5.382, 12.127], [1.532, 5.878, 10.689], [0.198, 8.214, 14.358], [10.062, 2.77, 18.599], [1.464, 0.265, 21.966], [10.208, 8.37, 23.976], [5.752, 9.427, 15.13], [2.015, 8.725, 17.132], [3.211, 1.681, 22.449], [6.536, 7.835, 17.596], [10.241, 1.574, 20.21], [6.713, 0.311, 23.921], [8.774, 3.513, 15.502], [10.209, 6.93, 22.452], [4.484, 5.384, 18.378], [8.204, 3.684, 19.226], [8.611, 5.645, 19.798], [4.96, 8.044, 22.162], [7.67, 6.55, 15.864], [1.362, 0.388, 19.898], [6.631, 1.582, 20.289], [4.961, 9.518, 23.551], [8.472, 5.516, 21.966], [3.21, 0.312, 23.922], [8.457, 8.042, 22.164], [2.022, 1.334, 16.436], [5.91, 0.658, 17.923], [6.876, 10.262, 13.194], [6.707, 8.37, 23.979], [4.96, 2.796, 22.159], [6.712, 5.56, 23.921], [4.961, 4.267, 23.55], [1.478, 5.946, 19.749], [3.141, 3.764, 17.241], [10.213, 5.561, 23.926], [3.211, 5.562, 23.924], [3.211, 8.372, 23.977], [8.472, 0.264, 21.966], [1.463, 5.514, 21.967], [10.213, 0.31, 23.924], [3.234, 5.886, 16.496], [0.058, 4.537, 19.198], [8.461, 2.793, 22.164], [3.232, 6.944, 20.293], [1.351, 1.617, 18.286], [4.982, 6.052, 15.762], [1.46, 8.043, 22.166], [8.453, 6.515, 18.07], [5.025, 7.172, 19.396], [3.209, 6.932, 22.451], [6.708, 6.931, 22.452], [1.461, 9.517, 23.552], [0.331, 2.926, 16.541], [5.002, 9.163, 19.342], [4.786, 2.932, 19.018], [4.965, 0.268, 21.966], [10.213, 3.12, 23.973], [8.461, 9.516, 23.551], [6.709, 3.122, 23.975], [1.464, 2.793, 22.162], [1.463, 4.266, 23.551], [5.0, 0.545, 19.878], [3.213, 3.121, 23.976], [8.49, 1.905, 17.281], [6.778, 2.492, 18.42], [6.71, 1.683, 22.45], [10.222, 6.788, 20.332], [3.406, 10.406, 16.98], [8.464, 4.266, 23.551], [5.31, 9.405, 17.045], [6.75, 6.611, 20.24], [6.516, 4.966, 15.475], [10.212, 1.68, 22.45], [4.962, 5.517, 21.965], [3.157, 1.148, 20.28], [0.471, 10.078, 12.897], [1.246, 7.357, 14.296], [10.151, 3.517, 15.544], [5.813, 8.123, 13.141], [7.578, 7.004, 17.148], [5.534, 4.029, 14.032], [1.312, 6.516, 13.213], [2.18, 2.303, 14.528], [3.766, 4.001, 18.637], [7.715, 1.473, 15.033], [10.295, 9.416, 13.906], [2.71, 4.196, 19.699], [9.127, 9.89, 14.416], [1.854, 3.739, 14.165], [6.402, 3.688, 16.902], [1.742, 6.601, 17.85], [1.345, 9.231, 18.894], [6.135, 9.266, 13.837], [3.89, 7.879, 17.378], [8.275, 2.268, 15.973], [1.035, 10.248, 16.114], [2.123, 7.368, 15.348]]}, "run_times": ["melt and quench of 2 cells with the learned potential PET-MAD, 64 runs (166 atoms): 1,981 to 5,864 s each on 4 vCPUs (AMD EPYC, Intel Xeon).", "r²SCAN relaxation, 127 runs (166 atoms): 99 to 917 s each on 16 vCPUs (AMD EPYC, Intel Xeon).", "HSE06 single point, 4 runs (166 atoms): 399 to 1,049 s each on 16 vCPUs (AMD EPYC, Intel Xeon)."]}